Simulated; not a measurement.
{"formula": "CaZn2Sb2", "space_group": "P-3m1", "property": "point defect", "of": {"defect": "Co on Zn's site"}, "method": {"name": "r²SCAN+rVV10 supercell at one k-point, searched from several starting structures in PBEsol, corrected for its size, and set against HSE06's band edges", "program": "VASP 6.6.1, with our DFT code for the band edges and the permittivity, and pydefect 0.10.1 for the correction", "known_error": "Twenty-nine levels of Ti to Cu, nearly all in tetrahedral semiconductors, were 0.2 eV from measured ones on average, but both in gaps of over 3.5 eV were 0.8 too high; formation energies were 0.5 eV off for Schottky and Frenkel pairs, nearly all in halides, and a like calculation of neutral oxygen vacancies was 0.8 eV off."}, "notes": ["The remaining notes are on the crystal's structure and ground state.", "With spin–orbit coupling a gap in r²SCAN+rVV10 is usually too narrow, so it needn't be nearer the real one than the gap without."], "caution": "Some of these results are doubtful; see the notes after them.", "structure": {"cell": {"a": 4.42, "c": 7.413}, "sites": [["Ca", "1a", 0, 0, 0], ["Zn", "2d", "1/3", "2/3", 0.3684], ["Sb", "2d", "1/3", "2/3", 0.7422]], "relaxed_in": "r²SCAN+rVV10", "starting_structure": "a measured one from the Crystallography Open Database"}, "values": {"host_band_gap_eV": 0.5, "stable_charges": [0, -1], "further_charges_may_be_stable": true, "transition_levels": [{"charges": "0/-1", "above_valence_band_eV": 0.1, "below_conduction_band_eV": 0.41}], "formation_energy_with_fermi_level_at_valence_band_top_eV": {"+1": 1.39, "0": 0.78, "-1": 0.88, "-2": 1.82}, "formation_energy_with_fermi_level_in_mid_gap_eV": 0.63, "growth_for_these_energies": {"favours_the_defect": "most", "chemical_potentials_from_elements_at_0_K_eV": {"Co": -0.01, "Zn": -0.11}, "in_equilibrium_with": ["solid CoSb₃ from the Materials Project", "solid Co₂Zn₃ from our own calculations", "solid Ca₁₁Zn₆Sb₁₂ (structure by analogy)"]}, "unpaired_electrons": {"0": 3, "-1": 2}}, "ground_state": {"method": "r²SCAN+rVV10", "program": "our DFT code", "energy_above_hull_meV_per_atom": 0, "magnetic_order": "none"}, "notes_on_the_results": {"notes": ["Charges from +3 to −3 were calculated, in a supercell of 50 atoms whose images lie 10.7 Å apart. There, at one mean-value k-point, away from Γ, VASP relaxed 36 defect structures with PBEsol, and then, with r²SCAN+rVV10, the best at each charge that the defect held. A relaxation stops, often at its first step in the second functional, once it is predicted to gain under 4 meV more in the first or 8 meV in the second, and that gain is counted. One that runs out of steps may have up to 50 meV left. The size correction (after Kumagai and Oba) uses a static permittivity of 19 to 22 by axis, from our DFT code's perturbation theory with r²SCAN. That functional gives this crystal a direct gap of only 0.16 eV, so the permittivity is a rough one, from a coarse k-mesh that avoids the points of high symmetry.", "Aligned by the mean electrostatic potential, HSE06's valence-band top lies 0.13 eV below r²SCAN+rVV10's, and its conduction-band bottom 0.24 eV above r²SCAN+rVV10's, whose gap is 0.14 eV with the supercell's settings. Spin–orbit coupling is left out, and may narrow that gap by up to a few tenths of an eV. Unless it is said below, a deep level stays put while those edges move, so its depth changes by that edge's shift.", "At a charge of 0, with three unpaired electrons and 82% of the atoms' spin on one Co, it has 4 Sb at 2.63 to 2.69 Å and 3 Zn at 2.93 to 3.04 Å, where Zn had 4 Sb at 2.68 to 2.77 Å and 3 Zn at 3.21 Å, and lies 0.3 Å off the site. At a charge of −1, with two unpaired electrons and 95% of the atoms' spin on one Co, it has 4 Sb at 2.58 to 2.75 Å and 3 Zn at 2.76 to 2.87 Å, where Zn had 4 Sb at 2.68 to 2.77 Å and 3 Zn at 3.21 Å, and lies 0.4 Å off the site.", "Where Co has a partly filled d or f shell, its levels are less sure, since r²SCAN misplaces such a shell. At a charge of +1 a state with two unpaired electrons lay lowest in PBEsol, but had some of its charge in a band. So the one that was kept, with four unpaired electrons, may be an excited state, and that charge more stable than it seems.", "With the Fermi level at the valence-band top, the formation energy is 3.43 eV at a charge of +3 and 3.02 eV at −3. By these runs those charges are never stable, and in a larger cell the defect may not keep them.", "At a charge of +1, where it isn't stable, the last carriers may be the band's own, which only so small a cell holds near the defect. Only the nearest neighbours are listed, so longer bonds may be left out.", "The remaining notes are on the crystal's structure and ground state.", "In r²SCAN+rVV10, a gap as narrow as this crystal's is often half the real one, or less."]}, "run_times": {"this_property": ["Our DFT code, r²SCAN single point, 2 runs (5 atoms): 6 s (75 k-points) and 7 s (375 k-points) on 4 vCPUs (AMD EPYC).", "Our DFT code, r²SCAN single point with band energies, 3 runs (5 atoms, 240 k-points): from 7 s (bands at 3 k-points) to 18 s (bands at 139 k-points) on 4 vCPUs, summing to 33 s.", "Our DFT code, HSE06 single point (5 atoms, 144 k-points): 20 s on 16 vCPUs (AMD EPYC).", "Our DFT code, HSE06 single point with band energies (5 atoms, 144 k-points, bands at 4 k-points): 43 s on 16 vCPUs (AMD EPYC).", "Our DFT code, r²SCAN single point with band energies (5 atoms, 196 k-points, bands at 4 k-points): 7 s on 4 vCPUs (AMD EPYC).", "Our DFT code, r²SCAN DFPT permittivity and Born charges with their ground state (5 atoms, 75 k-points): 2.3 min on 4 vCPUs (AMD EPYC).", "Our DFT code, r²SCAN DFPT Γ-point phonons with their ground state (5 atoms, 75 k-points): 4.5 min on 4 vCPUs (AMD EPYC).", "pydefect, finite-size charge corrections, 39 runs: 2 to 3 s each on 4 vCPUs (AMD EPYC), summing to 94 s.", "Its runs, timed or not, include those on the perfect crystal, and any on an element, but not those behind its hull of competing phases."]}}